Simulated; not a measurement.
{"material": "amorphous SiO₂/largely crystalline HfO₂ with an oxide layer of 75% Ga and 25% Eu", "family": "dipole layers between amorphous silica and largely crystalline hafnia", "design": {"dopant": "Eu", "codopant": "Ga", "share": 75}, "added_cations_1e14_per_cm2": {"Eu": 1.81, "Ga": 5.44}, "method": "Learned potentials made this structure. NEP89 quenched the two films, and PET-MAD relaxed them, and then, with every mass set to 25 u, melted the middle of the stack at 5000 K, held it at 3200 K for 4.5 ps, cooled it to 1400 K in 9 ps and then to 100 K, and relaxed it. r²SCAN in VASP at 420 eV (PAW, Γ point, dipole correction) then relaxed it for up to 12 steps, towards 0.12 eV/Å. Atoms tagged 0 stayed where the potentials put them, and those tagged 2 moved as one body. A threshold shift is the vacuum step of a blank, which is the same stack with a layer of HfO₂, less this stack's. The learned potential is poor for open 4f shells, so it melted Y in place of Eu, and only the DFT relaxation tells the two apart. There Eu is trivalent, with its 4f electrons held in the core, so their levels are left out of the gap. Our DFT code has no PAW file of Eu, Gd or Yb with 4f in the core, so VASP calculated these cells. The undoped ones are our DFT code's.", "check_against_measurements": "This method missed its check: for six elements, differences between mean shifts were 0.32 V off, where 0.25 was allowed and predicting no change gives 0.44. That supports a large change's direction, and not its size. The other quantities are unchecked. No measured shift was compared for Eu. No measured shift was compared for Ga.", "limits": "There is no silicon channel, gate metal or fixed charge, and the layer was put at the interface by hand. The potentials have no explicit long-range electrostatics. PET-MAD's energies favour large dipoles more than r²SCAN's do, so it probably exaggerates differences between layers. The slab's free faces can set its gap. The melt's height is fixed by an assumed volume for each oxide, which the added thickness mostly repeats.", "note": "This is one small glass. Its step scatters from glass to glass by 0.6 to 1.2 V, depending on the layer, so only the mean of many is a prediction. A state's shares are of its weight inside VASP's PAW spheres, and another division would give other shares.", "zero_of_the_shifts": "The blank only adds HfO₂ to HfO₂, which should shift nothing, yet its vacuum step lies 0.26 ± 0.05 V from that of the stack with no layer, for an unknown cause. So the zero of these shifts is unsure by about that much, and those from the blank were mostly more negative than the measured ones. This layer's mean shift is negative from the blank and positive from the stack with no layer, so the calculation doesn't show which way it moves a threshold.", "threshold_shift_of_all_cells_V": {"mean": -0.096, "standard_error": 0.076, "cells": 128, "mean_from_the_stack_with_no_layer": 0.169}, "r2SCAN": {"vacuum_step_hafnia_less_silica_eV": -2.611, "slab_gap_eV": 2.651, "highest_filled_state_shares": {"Si": 0.0, "O": 0.96, "Hf": 0.0, "Eu": 0.0, "Ga": 0.04}, "lowest_empty_state_shares": {"Si": 0.01, "O": 0.37, "Hf": 0.23, "Eu": 0.06, "Ga": 0.32}, "threshold_shift_V": 0.694, "largest_force_left_eV_per_angstrom": 0.164, "dopants": {"Eu": {"effective_coordination_number": 6.19, "oxygen_bond_angstrom": 2.377, "share_of_its_oxygens_on_Si": 0.31, "share_of_its_oxygens_on_Hf": 0.69}, "Ga": {"effective_coordination_number": 4.01, "oxygen_bond_angstrom": 1.89, "share_of_its_oxygens_on_Si": 0.43, "share_of_its_oxygens_on_Hf": 0.48}}, "Si_O_Si_bridges": 42, "oxygens_on_one_Si": 12, "O_O_bonds": 0}, "structure_from_the_learned_potentials": {"cell_angstrom": [10.5, 10.5, 29.0], "elements": "Si Si O O Si O Si O O O O O Si O O O Si O O O O Si O O Si O O O O O Si O O O O O O Si O O Si O O O Si O O O O O O Si O Si O O O Si O Si Si O Si Si Si Si Si O Si O Si O O O O Hf O Hf O O Hf O O Hf Hf Hf O Hf Hf O Hf O O O O O O O O Hf Hf O O O Hf Hf O Hf O O O O O Hf O O Hf Hf O O O Hf O O O O O Hf O O O Hf Hf O O O O Hf Hf Hf O O O O O O Eu Eu O O Ga O O O O Ga Ga Ga Ga Ga O O O O", "tags": "11101100101010010100111100111001100011101110011100100000011110100000011022212222111112112111122221212221221222112112221111211121112221221121212111111111111111111111", "positions_angstrom": [[0.092, 8.859, 10.65], [1.203, 4.687, 13.449], [9.776, 7.607, 10.021], [8.092, 8.083, 7.875], [0.216, 2.968, 9.185], [6.74, 5.745, 14.937], [3.524, 4.917, 7.9], [3.116, 3.634, 6.956], [1.581, 9.276, 10.056], [4.098, 6.416, 5.409], [3.979, 3.178, 11.454], [0.769, 2.7, 5.98], [1.19, 7.699, 13.237], [2.774, 8.664, 6.379], [2.64, 6.227, 7.542], [7.807, 1.309, 9.585], [5.498, 5.743, 6.041], [10.456, 4.462, 9.806], [1.29, 6.825, 5.453], [4.812, 10.078, 5.973], [4.059, 8.502, 10.578], [3.351, 4.62, 11.078], [2.05, 4.692, 12.044], [3.543, 0.575, 10.83], [6.309, 0.128, 6.167], [5.06, 5.32, 7.548], [6.894, 0.783, 14.162], [2.645, 7.597, 12.566], [3.19, 4.611, 9.459], [6.863, 2.955, 7.61], [2.055, 2.389, 6.936], [5.229, 2.039, 9.435], [1.347, 8.53, 14.618], [10.346, 6.828, 7.794], [1.585, 2.335, 8.494], [8.13, 5.674, 8.888], [0.71, 6.225, 13.692], [9.013, 1.034, 10.588], [8.162, 3.531, 10.826], [6.619, 6.899, 5.985], [7.156, 1.662, 12.834], [10.345, 1.913, 10.333], [5.218, 7.824, 12.957], [3.594, 10.123, 8.408], [2.75, 7.057, 6.148], [8.936, 5.681, 11.667], [4.275, 5.919, 11.405], [9.551, 10.037, 10.386], [6.418, 1.572, 5.408], [9.166, 7.465, 5.553], [8.477, 1.094, 12.112], [3.431, 10.082, 6.802], [10.021, 4.987, 6.042], [7.791, 7.989, 6.268], [2.642, 0.963, 6.438], [6.151, 4.342, 5.434], [6.517, 0.387, 7.752], [4.085, 7.476, 11.856], [0.244, 8.511, 12.226], [3.16, 9.732, 9.951], [4.616, 1.804, 10.91], [9.66, 3.036, 7.963], [8.867, 4.867, 10.234], [9.029, 7.041, 8.714], [10.364, 6.546, 6.183], [6.956, 3.012, 5.977], [6.589, 1.735, 8.638], [8.534, 3.008, 5.581], [9.867, 3.431, 6.388], [10.431, 3.708, 13.382], [8.02, 8.843, 16.254], [7.341, 9.453, 5.714], [5.925, 7.453, 23.586], [8.318, 9.202, 21.579], [3.118, 0.452, 23.534], [5.431, 4.007, 18.137], [5.596, 2.203, 21.775], [9.734, 0.449, 22.064], [5.925, 0.453, 23.586], [3.068, 9.204, 21.577], [0.305, 7.404, 18.284], [7.248, 8.744, 17.733], [9.127, 4.175, 16.317], [2.761, 2.225, 19.433], [0.02, 3.939, 17.929], [7.069, 9.202, 23.164], [4.221, 4.038, 16.4], [8.044, 2.23, 19.425], [4.483, 7.453, 22.06], [1.666, 5.668, 17.471], [2.957, 9.188, 19.436], [4.328, 5.866, 18.144], [1.55, 2.526, 17.557], [5.596, 5.702, 21.774], [3.067, 2.204, 21.577], [0.676, 0.449, 23.59], [3.067, 5.706, 21.577], [4.199, 2.029, 17.97], [8.366, 3.953, 23.538], [8.06, 5.681, 19.53], [1.821, 5.7, 23.164], [5.925, 3.954, 23.588], [0.346, 9.201, 21.776], [1.672, 7.344, 19.733], [7.07, 5.702, 23.165], [1.821, 2.2, 23.164], [9.627, 5.782, 18.188], [7.07, 2.201, 23.165], [0.675, 3.95, 23.592], [3.116, 3.952, 23.532], [6.867, 4.033, 19.796], [4.23, 7.575, 19.938], [8.317, 2.204, 21.58], [5.602, 7.477, 18.372], [4.474, 9.247, 17.939], [3.117, 7.453, 23.536], [9.733, 7.45, 22.065], [4.484, 3.953, 22.06], [6.903, 0.453, 19.356], [9.437, 3.828, 19.745], [6.132, 0.721, 16.614], [2.792, 5.628, 19.473], [0.345, 5.7, 21.778], [1.606, 0.346, 16.182], [1.609, 3.994, 19.563], [9.459, 7.501, 19.943], [0.345, 2.201, 21.779], [2.707, 9.087, 15.829], [4.159, 3.893, 19.829], [4.134, 0.413, 19.932], [0.677, 7.45, 23.589], [1.822, 9.199, 23.163], [9.733, 3.95, 22.065], [9.903, 9.212, 18.18], [8.366, 7.453, 23.539], [8.366, 0.451, 23.537], [9.372, 0.518, 19.938], [8.276, 9.292, 19.501], [4.485, 0.454, 22.061], [0.328, 0.458, 17.701], [5.596, 9.203, 21.774], [8.888, 7.461, 16.147], [8.317, 5.704, 21.579], [9.494, 2.012, 17.769], [7.609, 3.052, 13.602], [1.916, 8.645, 17.626], [3.026, 2.194, 15.961], [7.948, 1.966, 15.896], [3.924, 0.013, 15.046], [3.901, 7.139, 15.592], [8.097, 5.727, 16.15], [8.772, 10.274, 16.088], [6.62, 8.657, 15.275], [6.851, 5.762, 17.757], [2.165, 4.287, 14.775], [5.645, 7.092, 14.552], [8.804, 4.07, 12.587], [3.058, 5.472, 16.092], [5.722, 10.297, 15.11], [5.367, 0.473, 18.286], [5.824, 1.511, 11.948], [6.909, 7.424, 19.834], [6.975, 2.796, 17.69], [1.679, 0.414, 19.215]]}, "structure_after_r2SCAN": {"cell_angstrom": [10.5, 10.5, 29.0], "elements": "Si Si O O Si O Si O O O O O Si O O O Si O O O O Si O O Si O O O O O Si O O O O O O Si O O Si O O O Si O O O O O O Si O Si O O O Si O Si Si O Si Si Si Si Si O Si O Si O O O O Hf O Hf O O Hf O O Hf Hf Hf O Hf Hf O Hf O O O O O O O O Hf Hf O O O Hf Hf O Hf O O O O O Hf O O Hf Hf O O O Hf O O O O O Hf O O O Hf Hf O O O O Hf Hf Hf O O O O O O Eu Eu O O Ga O O O O Ga Ga Ga Ga Ga O O O O", "tags": "11101100101010010100111100111001100011101110011100100000011110100000011022212222111112112111122221212221221222112112221111211121112221221121212111111111111111111111", "positions_angstrom": [[0.063, 8.901, 10.616], [1.093, 4.755, 13.341], [9.772, 7.626, 10.017], [8.092, 8.083, 7.875], [0.219, 2.98, 9.18], [6.711, 5.852, 14.786], [3.524, 4.917, 7.9], [3.116, 3.634, 6.956], [1.555, 9.312, 10.04], [4.098, 6.416, 5.409], [3.946, 3.177, 11.463], [0.769, 2.7, 5.98], [1.123, 7.745, 13.175], [2.774, 8.664, 6.379], [2.64, 6.227, 7.542], [7.79, 1.333, 9.6], [5.498, 5.743, 6.041], [10.44, 4.47, 9.809], [1.29, 6.825, 5.453], [4.812, 10.078, 5.973], [4.016, 8.5, 10.526], [3.326, 4.625, 11.063], [1.985, 4.693, 11.976], [3.507, 0.584, 10.82], [6.309, 0.128, 6.167], [5.06, 5.32, 7.548], [6.842, 0.785, 14.08], [2.559, 7.582, 12.483], [3.182, 4.604, 9.453], [6.863, 2.955, 7.61], [2.055, 2.389, 6.936], [5.21, 2.056, 9.412], [1.327, 8.492, 14.595], [10.346, 6.828, 7.794], [1.585, 2.335, 8.494], [8.13, 5.674, 8.888], [0.569, 6.279, 13.553], [9.012, 1.063, 10.576], [8.126, 3.533, 10.802], [6.619, 6.899, 5.985], [7.12, 1.671, 12.761], [10.345, 1.94, 10.345], [5.104, 7.931, 12.922], [3.594, 10.123, 8.408], [2.75, 7.057, 6.148], [8.864, 5.713, 11.627], [4.243, 5.924, 11.418], [9.524, 10.069, 10.334], [6.418, 1.572, 5.408], [9.166, 7.465, 5.553], [8.478, 1.124, 12.106], [3.431, 10.082, 6.802], [10.021, 4.987, 6.042], [7.791, 7.989, 6.268], [2.642, 0.963, 6.438], [6.151, 4.342, 5.434], [6.517, 0.387, 7.752], [4.018, 7.493, 11.806], [0.198, 8.631, 12.214], [3.132, 9.746, 9.928], [4.575, 1.811, 10.871], [9.66, 3.036, 7.963], [8.843, 4.866, 10.21], [9.029, 7.041, 8.714], [10.364, 6.546, 6.183], [6.956, 3.012, 5.977], [6.589, 1.735, 8.638], [8.534, 3.008, 5.581], [9.867, 3.431, 6.388], [10.349, 3.737, 13.333], [7.868, 8.979, 16.194], [7.341, 9.453, 5.714], [5.508, 7.592, 23.425], [7.9, 9.341, 21.417], [2.7, 0.591, 23.372], [5.136, 4.111, 18.071], [5.179, 2.342, 21.614], [9.317, 0.588, 21.903], [5.507, 0.592, 23.425], [2.65, 9.342, 21.415], [-0.059, 7.552, 18.108], [6.973, 8.888, 17.601], [8.946, 4.262, 16.204], [2.419, 2.359, 19.259], [-0.254, 4.011, 17.842], [6.651, 9.341, 23.002], [4.082, 4.193, 16.277], [7.733, 2.35, 19.302], [4.066, 7.592, 21.898], [1.461, 5.826, 17.331], [2.573, 9.325, 19.289], [4.07, 5.962, 18.091], [1.286, 2.642, 17.392], [5.179, 5.841, 21.613], [2.65, 2.342, 21.416], [0.258, 0.588, 23.428], [2.65, 5.845, 21.416], [3.927, 2.19, 17.86], [7.948, 4.092, 23.377], [7.733, 5.828, 19.375], [1.403, 5.838, 23.003], [5.507, 4.093, 23.426], [-0.072, 9.34, 21.615], [1.303, 7.468, 19.572], [6.653, 5.841, 23.003], [1.403, 2.339, 23.003], [9.365, 5.857, 18.093], [6.652, 2.34, 23.003], [0.258, 4.089, 23.431], [2.698, 4.091, 23.371], [6.515, 4.201, 19.68], [3.861, 7.747, 19.757], [7.9, 2.342, 21.418], [5.267, 7.607, 18.2], [4.108, 9.394, 17.733], [2.7, 7.592, 23.374], [9.315, 7.589, 21.903], [4.067, 4.092, 21.899], [6.561, 0.583, 19.206], [9.079, 3.952, 19.634], [5.852, 0.855, 16.461], [2.443, 5.781, 19.309], [-0.072, 5.839, 21.616], [1.44, 0.45, 16.035], [1.263, 4.132, 19.405], [9.066, 7.612, 19.779], [-0.073, 2.34, 21.618], [2.592, 9.228, 15.804], [3.782, 4.015, 19.707], [3.77, 0.531, 19.773], [0.259, 7.589, 23.428], [1.404, 9.338, 23.002], [9.316, 4.089, 21.904], [9.631, 9.385, 18.182], [7.949, 7.592, 23.378], [7.949, 0.59, 23.376], [8.968, 0.666, 19.85], [7.932, 9.441, 19.37], [4.067, 0.593, 21.9], [0.064, 0.54, 17.467], [5.178, 9.342, 21.612], [8.787, 7.607, 16.222], [7.9, 5.843, 21.418], [9.257, 2.12, 17.701], [7.495, 3.084, 13.54], [1.555, 8.817, 17.504], [2.834, 2.341, 15.73], [7.731, 2.13, 15.794], [3.756, 0.072, 14.874], [3.873, 7.281, 15.629], [7.955, 5.835, 16.106], [8.677, 10.397, 16.076], [6.553, 8.763, 15.149], [6.585, 5.916, 17.604], [2.061, 4.42, 14.675], [5.56, 7.18, 14.491], [8.711, 4.113, 12.551], [2.904, 5.623, 16.006], [5.559, 10.373, 14.95], [5.043, 0.61, 18.124], [5.79, 1.493, 11.892], [6.532, 7.552, 19.672], [6.701, 2.933, 17.602], [1.331, 0.564, 19.06]]}, "run_times": ["melt and quench of 2 cells with the learned potential PET-MAD, 64 runs (164 atoms): 3,142 to 5,667 s each on 4 vCPUs (AMD EPYC).", "r²SCAN relaxation in VASP, 128 runs (164 atoms): 1,102 to 7,473 s each on 16 vCPUs (AMD EPYC, Intel Xeon).", "HSE06 single point in VASP, 4 runs (164 atoms): 1,458 to 1,995 s each on 16 vCPUs (AMD EPYC, Intel Xeon)."]}